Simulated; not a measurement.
{"formula": "SrAu2Ga3", "space_group": "C2/m", "property": "relaxed structure and formation energy", "method": {"name": "r²SCAN", "program": "our DFT code", "known_error": "On alloys and other crystals with few anions or none in our tests, it missed measured formation enthalpies by 0.05 eV per atom and volumes by 1.5% on average. Its competing phases and elements may have used any of our builds. Put on one zero, their energies agreed within 0.13 meV per atom in nine of ten, but about one magnetic run in fifty ended in another state."}, "notes": ["The values with spin–orbit coupling rest on a further run, with no atom moved. All the others leave it out. In our tests on six compounds, our DFT code and VASP differed by 0.01 eV per atom on average in the coupling's effect on the formation energy.", "The hull is built from a list of measured and predicted phases of these elements, in the same method. Most of those were relaxed by a learned potential and then loosely by DFT, which in a few left the potential's cell as it was.", "In our tests the cohesive energies of 22 transition metals missed by 0.4 eV per atom on average, and a compound carries its elements' errors in proportion.", "The states at the Fermi level are averaged over about 0.1 eV.", "A label such as Au1 counts that element's sites, in the structure's order.", "The formation energy is relative to fcc Sr (ferromagnetic in r²SCAN, unlike the real metal; the moments lower that metal by about 8 meV per Sr atom), fcc Au and α-Ga.", "Our list of phases has no other structure of this formula, so none was compared."], "values": {"formation_energy_eV_per_atom": -0.49, "energy_above_hull_meV_per_atom": 68, "cohesive_energy_eV_per_atom": 3.35, "band_gap_eV": 0.0, "states_at_fermi_level_per_eV_per_atom": 0.38, "unenhanced_sommerfeld_coefficient_mJ_per_K2_per_mol_of_atoms": 0.91, "density_g_per_cm3": 8.92, "volume_Å3_per_atom": 21.42, "magnetic_order": "none", "formation_energy_with_spin_orbit_eV_per_atom": -0.51, "band_gap_with_spin_orbit_eV": 0.0, "states_at_fermi_level_with_spin_orbit_per_eV_per_atom": 0.39, "dimensions_of_bonding": 3, "is_polar": false, "nearest_neighbours_Å": {"Au–Ga": 2.56, "Ga–Ga": 2.56, "Sr–Ga": 3.21}, "neighbours": {"Sr": "8 Ga at 3.21 to 3.67 Å and 6 Au (2 at 3.28, 2 at 3.37 and 2 at 3.53 Å)", "Au1": "7 Ga at 2.61 to 2.98 Å and 2 Sr at 3.53 Å", "Au2": "4 Ga (1 at 2.56, 2 at 2.60 and 1 at 2.62 Å), 1 Au at 2.81 Å and 4 Sr (2 at 3.28 and 2 at 3.37 Å)", "Ga1": "5 Ga (1 at 2.56, 2 at 3.01 and 2 at 3.29 Å), 4 Au (2 at 2.60, 1 at 2.76 and 1 at 2.98 Å) and 2 Sr at 3.44 and 3.56 Å", "Ga2": "4 Au (1 at 2.62, 1 at 2.66 and 2 at 2.69 Å), 5 Ga (1 at 2.93, 2 at 3.04 and 2 at 3.29 Å) and 3 Sr (2 at 3.46 and 1 at 3.67 Å)", "Ga3": "3 Au (1 at 2.56 and 2 at 2.61 Å), 3 Ga (1 at 2.93 and 2 at 3.01 Å) and 3 Sr (1 at 3.21 and 2 at 3.43 Å)"}, "lowest_mixture_of_other_formulas": [{"formula": "SrAu2Ga2", "space_group": "P4/nmm", "share_of_atoms": 0.556, "formation_energy_eV_per_atom": -0.64, "structure_is_from": "the Materials Project"}, {"formula": "SrAuGa3", "space_group": "Cmcm", "share_of_atoms": 0.278, "formation_energy_eV_per_atom": -0.593, "structure_is_by_analogy": true}, {"formula": "AuGa2", "space_group": "Fm-3m", "share_of_atoms": 0.167, "formation_energy_eV_per_atom": -0.225, "structure_is_from": "the Materials Project"}], "energy_above_that_mixture_meV_per_atom": 68}, "structure": {"cell": {"a": 15.852, "b": 4.355, "c": 8.158, "beta": 114.09}, "sites": [["Sr", "4i", 0.144, 0, 0.0945], ["Au", "4i", 0.1775, 0, 0.6385], ["Au", "4i", 0.4877, 0, 0.8197], ["Ga", "4i", 0.008, 0, 0.35], ["Ga", "4i", 0.3233, 0, 0.5549], ["Ga", "4i", 0.3649, 0, 0.2365]], "relaxed_in": "r²SCAN", "before_relaxation": {"source": "a calculated one from the Alexandria database", "space_group": "C2/m", "cell": {"a": 16.145, "b": 4.417, "c": 8.205, "beta": 114.81}, "sites": [["Sr", "4i", 0.1422, 0, 0.0932], ["Au", "4i", 0.1839, 0, 0.6522], ["Au", "4i", 0.4879, 0, 0.8189], ["Ga", "4i", 0.0134, 0, 0.3567], ["Ga", "4i", 0.3235, 0, 0.5517], ["Ga", "4i", 0.3634, 0, 0.2307]]}}, "notes_on_the_results": {"notes": ["DFT reaches this structure both by itself and after a learned potential has taken the relaxation's first steps. No distortion of lower symmetry was looked for, except any that an order of spins or orbitals brings, so the crystal may be unstable against one.", "No lower state came from starting with parallel spins."]}, "run_times": {"relaxation_and_ground_state": ["The learned potential PET-MAD, first guess at the structure, which DFT may not use (12 atoms): 9 s on 4 vCPUs (Intel Xeon).", "Our DFT code, r²SCAN single point, 3 runs (12 atoms): from 30 s to 35 s (both of those: 45 k-points, spin-polarised) on 4 vCPUs (Intel Xeon), summing to 99 s.", "Our DFT code, r²SCAN single point, 3 runs (12 atoms): from 10 s to 17 s (both of those: 135 k-points, spin-polarised, light settings) on 16 vCPUs, summing to 42 s.", "Our DFT code, r²SCAN relaxation, 2 runs (12 atoms): 11 s (160 k-points, 6 steps) and 15 s (60 k-points, 5 steps) on 16 vCPUs.", "Our DFT code, r²SCAN single point with band energies (12 atoms, 200 k-points, bands at 239 k-points): 30 s on 16 vCPUs (Intel Xeon).", "Our DFT code, r²SCAN single point with density of states (12 atoms, 80 k-points, 640-point k-mesh for the density of states): 21 s on 16 vCPUs (Intel Xeon).", "Our DFT code, r²SCAN+SOC single point with density of states (12 atoms, 80 k-points, 640-point k-mesh for the density of states): 61 s on 16 vCPUs (Intel Xeon).", "Together these used 55 vCPU-minutes."]}}